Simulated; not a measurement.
{"formula": "Lu3PtAl3Si2", "space_group": "P-62m", "property": "optical response and colour of a metal", "method": {"name": "r²SCAN", "program": "dft", "known_error": "In our tests on 21 metals, its reflectance near 633 nm missed the measured one by 4 percentage points in the median, but by 19 to 28 in copper, TiN and AuAl₂, and in an earlier test by 38 in VN."}, "notes": ["The spectrum is that of independent particles, without local fields or spin–orbit coupling. The free electrons' damping isn't calculated, but taken as 0.1 eV. The transitions between bands are smeared by 0.1 eV, and their lifetimes, which would smooth peaks and dips, are left out.", "A reflectance is a flat surface's at normal incidence, and the colour is that of its mirror reflection in daylight. They and ε are means over polarisations. The film is free-standing and has that mean ε, and the sunlight is AM1.5G. The sphere is far smaller than the wavelength, and a value for a range is a mean over photon energy.", "The lowest plasmon is taken as the first energy at which ε₁ rises through zero with an ε₂ under 2, or under 5 if that zero is sharp. The strongest peak of energy loss can lie far higher. Over 8 eV ε₁ often grazes zero, so the plasmon can be many eV wide, and another zero could have counted. Its energy hasn't been tested against measurement."], "structure": {"cell": {"a": 6.752, "c": 4.152}, "sites": [["Lu", "3f", 0.4189, 0, 0], ["Pt", "1a", 0, 0, 0], ["Al", "3g", 0.7613, 0, 0.5], ["Si", "2d", "1/3", "2/3", 0.5]], "relaxed_in": "r²SCAN", "starting_structure": "a calculated one from the Open Quantum Materials Database"}, "values": {"unscreened_plasma_energy_of_free_electrons_eV": 3.46, "least_unscreened_plasma_energy_over_polarisations_eV": 3.05, "polarisation_of_plasmon_and_onset": "across c", "lowest_plasmon_eV": 16.23, "interband_onset_eV": null, "reflectance_percent": {"450 nm": 50, "550 nm": 53, "633 nm": 51, "650 nm": 50}, "permittivity_at_633_nm": {"ε1": 13, "ε2": 23}, "interband_ε2": {"0.5 eV": 35, "0.75 eV": 12, "1 eV": 13, "1.25 eV": 16, "1.5 eV": 19, "2 eV": 23, "3 eV": 20, "5 eV": 9.6}, "colour_CIELAB": {"L*": 77, "a*": -3, "b*": 1, "C*": 3}, "sunlight_absorbed_by_an_opaque_piece_percent": 49, "daylight_through_a_10_nm_film_percent": 18, "width_of_hyperbolic_range_eV": 0.0, "absorption_of_a_small_sphere_in_water_um2_per_um3": {"400 to 700 nm": 10, "700 to 1350 nm": 4.5}, "mean_interband_ε2_from_800_to_2500_nm": 16}, "ground_state": {"method": "r²SCAN", "program": "dft", "energy_above_hull_meV_per_atom": 0, "magnetic_order": "none"}, "notes_on_the_results": {"notes": ["The free electrons' plasma energy is 3.46 eV (3.6 across c and 3.1 along c). The plasmon is given for light polarised across c, where the crystal conducts best. That polarisation's ε₁ first rises through zero at 0.93 eV, but with an ε₂ of 13 that is too damped to count as a plasmon. The lowest zero that is sharp, or has little loss, is the plasmon at 16.23 eV.", "Up to 8 eV, the mean ε₂ of the transitions between bands has local peaks of 25 at 2.3 eV and 18 at 3.8 eV. For light polarised across c, the ε₂ of the transitions between bands is already over 1 at 0.3 eV, the lowest energy that is looked at, so no onset is given. A clear window, in which it stays under 1 just above the plasmon, is looked for only where the plasmon lies under 5 eV.", "At 633 nm, depending on the polarisation, it reflects 52% across c and 49% along c, a contrast of 3 points.", "Between 0.5 and 5 eV, a small sphere of it in water absorbs with its most prominent peak at 0.93 eV, where its cross-section for each volume is 5.4 μm² per μm³ and ε is −0.18 + 13i for the polarisation that absorbs most. By 5 eV that cross-section has risen further, to 58. The sphere's plasmon needs ε₁ near −3.5 and a small ε₂.", "From 2.99 eV to 3.89 eV, ε₁ is negative for one polarisation and positive for another, and that is the widest of several such stretches. But to count as hyperbolic it has to be larger in size than ε₂ in both, and no such range is 0.05 eV wide. Within that stretch it comes nearest at 3.32 eV, where ε is −6.9 + 17i across c and 7.2 + 13i along c."]}, "run_times": {"this_property": ["r²SCAN single point with independent-particle optics (9 atoms, 539 k-points, 126 bands, k·p interpolation between the k-points): 3.0 min on 4 vCPUs (Intel Xeon)."]}}